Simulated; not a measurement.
{"formula": "BaSrCu2Se2F2", "space_group": "P4mm", "property": "point defect", "of": {"defect": "V on Cu's site"}, "method": {"name": "HSE06 supercell at one k-point, with the atoms held where r²SCAN left them after a search in PBEsol, and corrected for its size", "program": "VASP 6.6.1, with our DFT code for the band gap and the permittivities, and pydefect 0.10.1 for the correction", "known_error": "Twelve levels of V to Ni in five semiconductors, none an oxide or halide, lay 0.2 eV too near the valence band on average and up to 0.75."}, "notes": ["Charges from +4 to −4 were calculated, in a supercell of 64 atoms whose images lie 11.7 Å apart. There, at one mean-value k-point, away from Γ, VASP relaxed 51 defect structures with PBEsol, and then, with r²SCAN, the best at each charge that the defect held. A relaxation stops, often at its first step in the second functional, once it is predicted to gain under 4 meV more in the first or 8 meV in the second, and that gain is counted. One that runs out of steps may have up to 50 meV left. The size correction (after Kumagai and Oba) uses a static permittivity of 11.9 to 13.1 by axis.", "Only the nearest neighbours are listed, so longer bonds may be left out.", "The remaining notes are on the crystal's structure and ground state.", "r²SCAN puts Cu's and Ag's filled d levels too high, so such a compound's gap is typically 0.6 to 1.1 eV too narrow, and can close."], "caution": "Some of these results are doubtful; see the notes after them.", "values": {"host_band_gap_eV": 2.53, "stable_charges": [2, 1, 0, -1], "transition_levels": [{"charges": "+2/+1", "above_valence_band_eV": 0.28, "below_conduction_band_eV": 2.24}, {"charges": "+1/0", "above_valence_band_eV": 1.44, "below_conduction_band_eV": 1.09}, {"charges": "0/-1", "above_valence_band_eV": 2.2, "below_conduction_band_eV": 0.32}]}, "structure": {"cell": {"a": 4.134, "c": 9.022}, "sites": [["Ba", "1a", 0, 0, 0], ["Sr", "1b", 0.5, 0.5, 0.3323], ["Cu", "2c", 0.5, 0, 0.659], ["Se", "1a", 0, 0, 0.501], ["Se", "1b", 0.5, 0.5, 0.8199], ["F", "2c", 0.5, 0, 0.1803]], "relaxed_in": "r²SCAN", "starting_structure": "a calculated one from the Open Quantum Materials Database"}, "ground_state": {"method": "r²SCAN", "program": "our DFT code", "energy_above_hull_meV_per_atom": 6, "magnetic_order": "none"}, "notes_on_the_results": {"notes": ["VASP then ran HSE06 on six of the defect's structures and on the perfect cell, with the atoms held. Those are the states that were stable in r²SCAN or might become so, with any other spin that lay lowest in PBEsol but that neither of the two could hold, and the hybrid hasn't tested any other charge. The valence-band top is the perfect cell's highest level, moved by r²SCAN's step from its k-point to the true top, and the gap of 2.5 eV is HSE06's by our DFT code.", "As the Fermi level rises through the gap, the defect's charge goes from +2 to +1, then 0, then −1. (+2/+1) lies 0.28 eV above the valence-band top and 2.24 eV below the conduction-band bottom. (+1/0) lies 1.44 eV above the valence-band top and 1.09 eV below the conduction-band bottom. (0/−1) lies 2.20 eV above the valence-band top and 0.32 eV below the conduction-band bottom.", "Counting from the valence-band top, the study from r²SCAN's energies, in the same gap, has (+2/+1) at 0.63 eV; (+1/0) at 1.57 eV; (0/−1) at 1.94 eV.", "At a charge of +2, with two unpaired electrons and 94% of the atoms' spin on one V, it has 4 Se at 2.44 Å and 4 Cu at 3.03 Å, where Cu had 4 Se at 2.52 Å and 4 Cu at 2.92 Å. At a charge of +1, with three unpaired electrons and 95% of the atoms' spin on one V, it has 4 Se at 2.47 to 2.56 Å and 4 Cu at 2.88 to 3.11 Å, where Cu had 4 Se at 2.52 Å and 4 Cu at 2.92 Å. At a charge of 0, with four unpaired electrons and 93% of the atoms' spin on one V, it has 4 Se at 2.54 to 2.62 Å and 4 Cu at 2.89 to 2.95 Å, where Cu had 4 Se at 2.52 Å and 4 Cu at 2.92 Å. At a charge of −1, with five unpaired electrons and 83% of the atoms' spin on one V, it has 4 Se at 2.57 to 2.79 Å and 4 Cu at 2.73 to 3.08 Å, where Cu had 4 Se at 2.52 Å and 4 Cu at 2.92 Å (of which 1 Cu is now 3.20 Å away), and lies 0.3 Å off the site, and one Cu atom has moved 1.0 Å towards the defect's site.", "Where V has a partly filled d or f shell, its levels are less sure, since its structures and spins come from semilocal functionals, and a hybrid too can misplace such a shell. That near the valence-band top, and at so high a charge, (+2/+1) may not lie in the gap at all, given the error of the correction for the cell's size.", "HSE06 often makes so wide a gap too narrow, by a few tenths of an eV or, in the widest, by over 2 eV, so levels may lie further from one edge or both than is given, and one just inside the true gap may be missed."]}, "run_times": {"this_property": ["Our DFT code, r²SCAN single point (8 atoms, 64 k-points): 7 s on 4 vCPUs (Intel Xeon).", "Our DFT code, HSE06 single point (8 atoms, 64 k-points): 15 s on 16 vCPUs (AMD EPYC).", "Our DFT code, r²SCAN single point with band energies (8 atoms, 128 k-points, bands at 4 k-points): 12 s on 4 vCPUs (Intel Xeon).", "Our DFT code, r²SCAN DFPT Γ-point phonons, permittivity and Born charges with their ground state (8 atoms, 100 k-points, further k-points of its own for the field's response): 36 s on 16 vCPUs (AMD EPYC).", "pydefect, finite-size charge corrections, 59 runs: 1 to 3 s each on 4 vCPUs, summing to 2.0 min.", "Its runs, timed or not, include those on the perfect crystal, and the semilocal search for the defect's structures."]}}